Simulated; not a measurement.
{"formula": "PbAl2GeO6", "space_group": "C2/c", "property": "relaxed structure and formation energy", "method": {"name": "r²SCAN", "program": "dft", "known_error": "On oxides and halides in our tests, it missed measured formation enthalpies by 0.07 eV per atom and volumes by 1% on average. Its competing phases and elements may have used any of our builds. Put on one zero, their energies agreed within 0.13 meV per atom in nine of ten, but about one magnetic run in fifty ended in another state."}, "notes": ["A learned potential took the relaxation's first steps, and DFT finished it. No distortion of lower symmetry was looked for, except any that an order of spins or orbitals brings, so the crystal may be unstable against one.", "The values with spin–orbit coupling rest on a further run, with no atom moved. All the others leave it out. In our tests on four compounds of Pb, formation energies lay 0.12 eV per atom below measured enthalpies on average without the coupling, and 0.03 below with it.", "The hull is built from a list of measured and predicted phases of these elements, in the same method. Most of those were relaxed by a learned potential and then loosely by DFT, which in a few left the potential's cell as it was.", "Without spin–orbit coupling, which lowers free atoms of Tl, Pb, Bi and Po, the cohesive energy is too high.", "A label such as O1 counts that element's sites, in the structure's order.", "The formation energy is relative to fcc Pb, fcc Al, diamond Ge and O₂ molecules.", "Our list of phases has no other structure of this formula, so none was compared.", "The gap in r²SCAN is typically 20 to 30% too narrow, by our tests.", "With spin–orbit coupling a gap in r²SCAN is usually too narrow, so it needn't be nearer the real one than the gap without."], "structure": {"cell": {"a": 9.571, "b": 11.131, "c": 5.62, "beta": 109.66}, "sites": [["Pb", "4e", 0, 0.1502, 0.25], ["Al", "8f", 0.2401, 0.0798, 0.8488], ["Ge", "4e", 0, 0.6984, 0.25], ["O", "8f", 0.0743, 0.3739, 0.0375], ["O", "8f", 0.1369, 0.208, 0.7041], ["O", "8f", 0.1849, 0.0243, 0.097]], "relaxed_in": "r²SCAN", "before_relaxation": {"source": "a calculated one from the Alexandria database", "space_group": "C2/c", "cell": {"a": 9.851, "b": 11.286, "c": 5.673, "beta": 110.46}, "sites": [["Pb", "4e", 0, 0.1449, 0.25], ["Al", "8f", 0.2389, 0.0804, 0.851], ["Ge", "4e", 0, 0.7005, 0.25], ["O", "8f", 0.0788, 0.3722, 0.0376], ["O", "8f", 0.1332, 0.2059, 0.7008], ["O", "8f", 0.1854, 0.0236, 0.0978]]}}, "values": {"formation_energy_eV_per_atom": -2.403, "energy_above_hull_meV_per_atom": 75, "cohesive_energy_eV_per_atom": 5.5, "band_gap_eV": 4.28, "gap_is_direct": false, "least_direct_gap_eV": 4.34, "density_g_per_cm3": 5.06, "volume_Å3_per_atom": 14.1, "magnetic_order": "none", "formation_energy_with_spin_orbit_eV_per_atom": -2.368, "band_gap_with_spin_orbit_eV": 3.86, "least_direct_gap_with_spin_orbit_eV": 3.89, "dimensions_of_bonding": 3, "is_polar": false, "nearest_neighbours_Å": {"Ge–O": 1.73, "Al–O": 1.75, "Pb–O": 2.53}, "neighbours": {"Pb": "8 O at 2.53 to 2.95 Å", "Al": "4 O (1 at 1.75, 1 at 1.76 and 2 at 1.77 Å) [AlO₄ tetrahedron, angles 101 to 119°]", "Ge": "4 O (2 at 1.73 and 2 at 1.76 Å) [GeO₄ tetrahedron, angles 103 to 125°]", "O1": "1 Ge at 1.73 Å, 1 Al at 1.75 Å (Ge–O–Al 122°) and 1 Pb at 2.95 Å", "O2": "1 Ge at 1.76 Å, 1 Al at 1.77 Å (Ge–O–Al 138°) and 1 Pb at 2.53 Å", "O3": "2 Al at 1.76 and 1.77 Å (141° apart) and 2 Pb at 2.62 and 2.90 Å"}, "shortest_distances_of_other_pairs_Å": {"Al–Ge": 3.04, "Pb–Ge": 3.28, "Al–Al": 3.32, "Pb–Al": 3.36}, "lowest_mixture_of_other_formulas": [{"formula": "Al2O3", "space_group": "R-3c", "share_of_atoms": 0.5, "formation_energy_eV_per_atom": -3.308, "structure_is_from": "the Materials Project"}, {"formula": "PbGeO3", "space_group": "R-3", "share_of_atoms": 0.5, "formation_energy_eV_per_atom": -1.647, "structure_is_from": "the Materials Project"}], "energy_above_that_mixture_meV_per_atom": 75}, "notes_on_the_results": {"notes": ["Through its 8 O, Pb shares edges with 2 Pb, 4 Al and 2 Ge, and corners with 4 Al. Through its 4 O, Al shares edges with 2 Pb, and corners with 2 Pb, 2 Al (Al–O–Al 141°) and 2 Ge. Through its 4 O, Ge shares edges with 2 Pb, and corners with 4 Al.", "No moments survive from a start with parallel spins.", "The band gap is indirect, from a point near k = (0.52, 0.11, 0.29) to the zone-boundary point k = (0.5, 0.5, 0). The least direct gap lies at the zone-boundary point k = (0.5, 0.5, 0). Here k is in the reciprocal axes of the conventional cell."]}, "run_times": {"relaxation_and_ground_state": ["The learned potential PET-MAD, first guess at the structure, which DFT may not use (20 atoms): 14 s on 4 vCPUs (AMD EPYC).", "r²SCAN single point, 2 runs (20 atoms): 14 s (24 k-points) and 28 s (36 k-points, spin-polarised) on 4 vCPUs (Intel Xeon).", "r²SCAN single point (20 atoms, 144 k-points): 14 s on 16 vCPUs (Intel Xeon).", "r²SCAN relaxation (20 atoms, 36 k-points, 7 steps): 10 s on 16 vCPUs (Intel Xeon).", "r²SCAN single point with band energies, 3 runs (20 atoms, 36 k-points): from 11 s (bands at 93 k-points) to 30 s (bands at 57 k-points) on 16 vCPUs (Intel Xeon), summing to 54 s.", "r²SCAN single point with band energies (20 atoms, 36 k-points, bands at 15 k-points): 27 s on 4 vCPUs (Intel Xeon).", "r²SCAN+SOC single point with band energies, 2 runs (20 atoms, 24 k-points): 14 s (bands at 12 k-points) and 21 s (with a search for the band edges over many further k-points) on 16 vCPUs (Intel Xeon).", "Together these used 36 vCPU-minutes."]}}